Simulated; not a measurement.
{"formula": "Na2HgO2", "space_group": "I4/mmm", "property": "large polarons", "method": {"name": "r²SCAN, by Fröhlich's model and Feynman's solution of it, from the band masses, the Born charges and the vibrations at Γ", "program": "dft", "known_error": "In our tests on six simple semiconductors and halides, the electrons' coupling lay within 20% of the value that follows from measurements in five (listed by Devreese, arXiv:cond-mat/0004497) and was half of it in CuCl (whose measured phonon we took from memory), and holes, edges of d or f bands and compounds of Pb, Bi or Po weren't tested."}, "notes": ["Spin–orbit coupling is left out. Where an edge is made of the levels of Hg, other than s levels, it can change that carrier's mass severalfold, and the other values change with the mass.", "Masses are in electron masses, at the polar phonons' energy from each band edge, and α is the Fröhlich coupling. The model leaves out short-range forces, which can trap a carrier whatever its α.", "Here k is in the reciprocal vectors of the cell that is given.", "The remaining notes are on the crystal's structure and ground state.", "The gap in r²SCAN is typically 20 to 30% too narrow, by our tests."], "caution": "Some of these results are doubtful; see the notes after them.", "values": {"electron_frohlich_coupling": 2.14, "electron_polaron_binding_meV": 103, "electron_polaron_mass_m_e": 1.2, "hole_frohlich_coupling": 4.03, "hole_polaron_binding_meV": 193, "hole_polaron_mass_m_e": 8.3, "mean_longitudinal_polar_phonon_meV": 45}, "structure": {"cell": {"a": 3.388, "c": 13.296}, "sites": [["Na", "4e", 0, 0, 0.3229], ["Hg", "2a", 0, 0, 0], ["O", "4e", 0, 0, 0.1487]], "relaxed_in": "r²SCAN", "starting_structure": "a measured one from the Crystallography Open Database"}, "ground_state": {"method": "r²SCAN", "program": "dft", "energy_above_hull_meV_per_atom": 0, "magnetic_order": "none"}, "notes_on_the_results": {"notes": ["ε∞ is 3.45 and ε₀ is 6.33, and 1/ε∞ − 1/ε₀, as a mean over directions, is 0.132. The longitudinal polar modes that screen most lie between 33 and 84 meV.", "Electrons, at a point near k = (0.51, 0, 0): the conductivity mass is 0.66, and α uses ⟨√m⟩² = 0.89. Summed over the polar modes, α is 2.14, and with a mean phonon of 47 meV the length √(ħ/2mω) is 9.6 Å. The polaron is bound by 103 meV, and its mass is 1.2. With the band's anisotropy, the coupling is taken to add to the polaron's mass as α = 2.90 would in a round band. By direction and band, the masses run from about 0.31 to 4.9 or more, so one mass stands for them only roughly.", "Holes, at the zone-boundary point k = (0, 0, 1): the conductivity mass is 2.8, and α uses ⟨√m⟩² = 3.0, over 2 bands. Summed over the polar modes, α is 4.03, and with a mean phonon of 45 meV the length √(ħ/2mω) is 5.3 Å. The polaron is bound by 193 meV, and its mass is 8.3. The bands' mixing, which is left out, would make the polaron heavier. By direction and band, the masses run from about 0.93 to 17 or more, so one mass stands for them only roughly. So heavy a carrier, with so short a length, may really be a small polaron, which this model doesn't describe.", "The remaining notes are on the crystal's structure and ground state.", "Learned potentials relaxed some other structures of this formula and put them higher, and DFT didn't calculate them, so one may still be lower."]}, "run_times": {"this_property": ["r²SCAN DFPT Γ-point phonons, permittivity and Born charges with their ground state (5 atoms, 243 k-points, further k-points of its own for the field's response): 24 s on 4 vCPUs (AMD EPYC).", "r²SCAN single point with band energies, 2 runs (5 atoms, 147 k-points): 5 s (bands at 99 k-points) and 5 s (bands at 49 k-points) on 4 vCPUs (AMD EPYC).", "Together these used 2.3 vCPU-minutes."]}}